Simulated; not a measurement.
{"step": "Rh(acac)(CO)2* → Rh(CO)2* + acac*", "covered_by": "O*, 14 in the cell, or 7.9 a nm²", "abbreviations": {"acac": "acetylacetonate, C5H7O2"}, "face": "Rh(211)", "about": "Part of a network of reactions for the thermal atomic layer deposition of Rh on itself. The slab was cut from the crystal at rev-vdW-DF2's lattice (a = 3.811 Å), and is 8.4 Å thick, with its lowest 50% of atoms held. It has (111) terraces three atoms wide, between (100) steps. In rev-vdW-DF2's tests of this slab with Cl, CO and an adatom, a finer k-mesh than the energies' moved an energy of adsorption by up to 0.02 eV (1.3%), a wider cell (where the site was the same) by 0.006 eV (0.4%), and more held layers by 0.03 eV (1.7%), where the percentages are of those energies' mean size. The clean slab has no moment in rev-vdW-DF2, but r²SCAN+rVV10 has a magnetic state that is 2 meV an atom lower, which isn't used.", "method": "Plane-wave PAW DFT in our DFT code. rev-vdW-DF2 made the structures and vibrations, from starts that learned potentials proposed, and r²SCAN+rVV10, optB88-vdW and RPBE are single points on those structures. optB88-vdW is close kin to rev-vdW-DF2, so their agreement shows little. RPBE has no dispersion, so it binds large fragments too weakly, to the slab and to each other. A star marks what is adsorbed. Energies are electronic, with no zero-point energy unless they say so. PET-MAD ran with D3 dispersion. The slab is Rh120, with its lowest 60 atoms held, in a cell of 1.78 nm² by 27.5 Å, with a dipole correction. Its k-mesh is 2×2 shifted for structures and 2×2 shifted for energies, which are extrapolated from a Gaussian smearing of 0.2 eV. Each energy had a search for lower electronic states. rev-vdW-DF2's also tested for a magnet, and the other methods have spin only where it found one. In a bond or a structure the slab's atoms are marked (s) and the layer's (l), and z is from the slab's highest atom under the layer alone. Atoms count as bonded within 1.22 times the sum of their covalent radii plus 0.1 Å, and hollows of different stacking aren't told apart. Wavenumbers are with the slab held still, so by the reduced mass the stretch of a bond to one of its atoms is too low, by up to about half where that atom is much the lighter. The layer is held still too, so the stretch of a heavy atom's bond to one of its light atoms can be several times too low. The layer's copies are spectators, and whatever the equation names is added to them. Every structure has that same count, which stay whole on the slab but are arranged anew, and its energy is taken against the layer alone, as its own search arranged it, which needn't be the lowest way. What is added can squeeze the spectators into the rest of a small cell, which can cost more than on a wide face at this coverage. Only a metal atom that is added, bare or in a complex, may bond to spectators, and not if one of its ligands is their like. Any other bond to one counts as another species, and so as another step. Whether such a layer would form, or last at a process's temperature, isn't tested here. Each reactant and product is at its lowest found, in a cell of its own with the whole layer. But Rh(acac)(CO)2* was sought by landing the free molecule, so a lower form may lie behind a barrier. A path may pass through such a form, and the values still count from the given one.", "the_layer_alone_in_rev-vdW-DF2": {"copies_by_their_bonds": {"O to 3 Rh": 13, "O to 2 Rh": 1}}, "search": "The learned potential PET-MAD began 32 scans, tried tops in 80 further arrangements of the spectators, and refined the lowest. DFT tried 2 of its lowest paths, and a lower one may exist. Moves between sites, of the spectators too, are taken to be faster than the step.", "known_errors": ["Against 15 barriers of small molecules on Ru, Rh, Ir and NiAl, derived from measurements (three are those of functionals that match molecular beams, one of them RPBE), the mean absolute error was 0.41 eV (46% of the mean size) in rev-vdW-DF2, 0.50 (55%) in r²SCAN+rVV10, 0.35 (39%) in optB88-vdW and 0.16 (18%) in RPBE. On average rev-vdW-DF2 put the 7 from the gas 0.56 eV (77%) too low, the 5 splittings on the surface 0.29 eV (31%) too low and the 3 recombinations 0.28 eV (22%) too high. In rev-vdW-DF2, 29 differences between them of over 0.2 eV (0.87 on average) were 58% off, and 86% had the right sign. So rev-vdW-DF2 missed our pass mark (0.2 eV and 25%, with differences under 50% off and 85% right in sign). RPBE met it. Trends between faces are barely tested. No measured case had a halogen, a precursor or a large ligand, or was on Mo or a silicide.", "In all 26 whole reactions that were checked against tabulated enthalpies (of metal halides, carbonyls and RuO₄), all four methods put the way from the gaseous precursor to the film too far uphill, by a mean 1.6 to 1.9 eV a molecule (47% to 57% of the mean size). Their spread doesn't show this error, and how it's shared among the steps is unknown.", "That check is of clean faces. Among spectators only two values were checked, water's binding among O on Ru and CO's barrier to burning among O on Rh (with 0.44 of a layer, against the measured 0.5), and the mean absolute error was 0.18 eV (20% of the mean size) in rev-vdW-DF2, 0.33 (37%) in r²SCAN+rVV10, 0.18 (21%) in optB88-vdW and 0.27 (30%) in RPBE. These are too few for a pass.", "A lower arrangement may exist. A fragment that is no step's reactant has seldom had such a start.", "Of 161 random states and tops on covered faces, a search twice as long from another seed found one lower by over 0.1 eV for 29 (18%), by 1.12 eV at most, and only a higher one for 25. It found one for 1 of the 2 that had none.", "In 14 random cases with no spin in the narrower cells, VASP's r²SCAN+rVV10 gave the saddles' heights over their two ends within 0.008 eV of this program's on average (1.0% of their mean size), and 0.04 eV at worst."], "outcome": "The top is a saddle that was converged on DFT's forces, with a negative curvature along its mode. DFT relaxations from its two sides gave the structures before and after it. Those could stop at 0.05 eV/Å, so either may be a shelf and no true minimum. It's the highest point of a path of several stages, not all of which DFT followed. The reactants are still whole on both sides of this saddle, so it only changes how they're bound. ", "top_above_the_reactants_eV": {"covered": {"rev-vdW-DF2": 0.73, "r²SCAN+rVV10": 0.62, "optB88-vdW": 0.73, "RPBE": 1.32, "range": "0.70 eV, 82% of their mean size (0.11 eV without RPBE)"}, "clean": {"rev-vdW-DF2": 0.33, "r²SCAN+rVV10": 0.34, "optB88-vdW": 0.36, "RPBE": 0.39}}, "top_above_the_free_molecule_eV": {"covered": {"rev-vdW-DF2": -0.83, "r²SCAN+rVV10": -1.4, "optB88-vdW": -1.13, "RPBE": 1.64, "range": "3.04 eV, 243% of their mean size (0.57 eV without RPBE)", "signs": "differ, but only by RPBE's"}, "clean": {"rev-vdW-DF2": -3.79, "r²SCAN+rVV10": -4.43, "optB88-vdW": -3.72, "RPBE": -1.3}}, "rise_of_the_top_from_the_clean_face_eV": {"rev-vdW-DF2": 2.96, "r²SCAN+rVV10": 3.02, "optB88-vdW": 2.59, "RPBE": 2.94, "range": "0.43 eV, 15% of their mean size (0.43 eV without RPBE)", "signs": "agree"}, "entrance": "PET-MAD pressed the molecule through the layer onto the slab and lifted it off in several ways, and DFT relaxed only the highest point of the lowest one or two, with the height of its centre held and springs that keep its bonds from stretching far, which can raise it. A point whose layer then moved by over 0.8 Å is passed over, so the easiest way in may be lower. It lay 2.2 Å from the slab, and at -1.21 eV against the free molecule in rev-vdW-DF2. So no clear barrier over the gas was seen, but the potential may hide one further in. The layer moved by up to 0.5 Å in that relaxation, so a point further in may lie higher.", "rates": {"about": "By transition-state theory, at kT/h over the highest in free energy of the top and the two sides, with no tunnelling, diffusion or count of equivalent paths. Where two fragments meet, a constant is per site, and is to be multiplied by both coverages. The adsorbate's atoms vibrate harmonically on a rigid slab, with imaginary modes and those under 50 cm⁻¹ raised to that, which understates the entropy of what is loosely bound. They leave out the layer's own vibrations and the entropy of its arrangements. The products apart have no energy here, so no rise to them is counted.", "°C": [200, 300, 400], "forward": {"rev-vdW-DF2_zero_point_change_to_the_top_eV": -0.08, "rev-vdW-DF2_prefactor_over_the_top_at_300_°C_per_s": "1.8e+12", "log10_rate_constant_per_s": {"rev-vdW-DF2": [5.3, 6.5, 7.4], "r²SCAN+rVV10": [6.4, 7.5, 8.2], "optB88-vdW": [5.3, 6.5, 7.4], "RPBE": [-1.0, 1.3, 3.0], "range": [7.4, 6.2, 5.2], "range_without_RPBE": [1.1, 1.0, 0.8]}}, "from_the_gas": {"about": "Of an ideal gas that is trapped at every collision, and then either leaves or takes this step, on 15 sites a nm². It assumes a free way to where the path begins, which may be a ready hole in the layer, so the real chance may be orders of magnitude lower.", "collisions_per_site_and_s_at_10_Pa": [5000.0, 4600.0, 4200.0], "log10_chance_per_collision_if_the_way_in_is_free": {"rev-vdW-DF2": [0.0, -0.1, -0.5], "r²SCAN+rVV10": [0.0, 0.0, 0.0], "optB88-vdW": [0.0, 0.0, 0.0], "RPBE": [-24.2, -21.0, -18.8], "range": [24.2, 21.0, 18.8], "range_without_RPBE": [0.0, 0.1, 0.5]}}}, "in_rev-vdW-DF2": {"apart": {"Rh(acac)(CO)2*": "Rh to 1 Rh; C to 1 Rh"}, "along_the_path": {"before": {"eV_against_the_top_on_the_structures_mesh": -0.49, "parting_Rh1–O15_Å": 2.11, "bonded": "Rh to 1 Rh; C to 1 Rh (×2)"}, "top": {"eV_against_the_top_on_the_structures_mesh": 0.0, "parting_Rh1–O15_Å": 2.27, "bonded": "Rh to 1 Rh; C to 1 Rh (×3); O to 1 Rh"}, "after": {"eV_against_the_top_on_the_structures_mesh": -0.06, "parting_Rh1–O15_Å": 3.01, "bonded": "Rh to 5 Rh; O to 1 Rh; C to 1 Rh (×2)"}}, "at_the_top": {"bonds_to_the_slab_Å": {"Rh1–Rh(s)": [2.76], "C6–Rh(s)": [2.46], "O7–Rh(s)": [2.15], "C8–Rh(s)": [2.22], "C16–Rh(s)": [2.05]}, "own_bonds_Å": {"C2–C6": 1.5, "Rh1–O7": 2.3, "C6–O7": 1.32, "C6–C8": 1.43, "C8–C10": 1.47, "C10–C11": 1.5, "Rh1–O15": 2.27, "C10–O15": 1.25, "Rh1–C16": 1.98, "C16–O17": 1.18, "Rh1–C18": 1.84, "C18–O19": 1.15}, "bader_charge_e": 0.02, "bader_charges_e": {"Rh1": 0.63, "C2": 0.03, "C6": 0.65, "O7": -1.04, "C8": -0.1, "C10": 0.9, "C11": 0.0, "O15": -1.08, "C16": 0.87, "O17": -1.07, "C18": 1.02, "O19": -1.09}, "work_function_eV": {"the_layer_alone": 5.82, "with_it": 5.3}, "wavenumbers_cm-1": "31i 54 57 70 75 87 94 101 115 129 139 157 176 190 227 239 253 297 341 363 382 387 441 463 494 508 519 531 608 637 849 882 903 965 994 1000 1001 1146 1198 1297 1332 1350 1395 1410 1414 1415 1429 1561 1779 2000 2940 2942 3005 3007 3046 3054 3057", "to_the_nearest_spectators_Å": ["H14–O(l) 2.47", "O7–O(l) 2.69", "Rh1–O(l) 2.82"], "structure_Å": "Rh1 0.00 0.00 1.40; C2 -4.10 1.55 2.97; H3 -3.99 1.23 4.02; H4 -4.65 2.50 2.94; H5 -4.66 0.77 2.44; C6 -2.72 1.68 2.38; O7 -2.12 0.55 2.09; C8 -2.05 2.95 2.35; H9 -2.58 3.77 2.85; C10 -0.59 3.07 2.35; C11 -0.03 4.38 2.86; H12 1.05 4.40 2.71; H13 -0.26 4.48 3.93; H14 -0.50 5.22 2.34; O15 0.21 2.18 2.00; C16 -0.47 -1.91 1.61; O17 -0.25 -2.70 2.47; C18 1.59 -0.37 2.25; O19 2.53 -0.66 2.86; Rh(s) -2.33 0.32 -0.04; Rh(s) -2.91 2.99 0.31; Rh(s) -1.73 -2.34 0.05; O(l) -0.20 5.57 -0.09; O(l) -3.37 -1.27 0.55; O(l) -1.29 2.01 -0.10"}}, "notes": ["Rh(acac)(CO)2* is bound differently on the clean face (Rh to 5 Rh; C to 1 Rh (×4); O to 1 Rh), so the two faces' values are of unlike states.", "The two faces' tops are bound in unlike ways, so their difference includes a change of path.", "In RPBE the reactant lies above the free molecule at this structure, so barriers and rates from that state mean little there."], "doubts": ["Some of these results are doubtful; see the notes after them."], "notes_on_the_results": {"doubts": ["Rh(acac)(CO)2*, with the layer, moves an atom of the slab by about 0.8 Å, so it doesn't simply lie on the face as that was cut.", "In rev-vdW-DF2 1 of 4 starts of Rh(acac)(CO)2* on the clean face didn't stay as they were. The lowest of those became Rh(CO)2* + acac*, 0.12 eV above the given state, which may be short-lived.", "The top, with the layer, moves an atom of the slab by about 0.86 Å, so it doesn't simply lie on the face as that was cut."]}, "run_times": ["a search for a fragment's layers with the learned potential PET-MAD (160 atoms): 5,590 s on 16 vCPUs (Intel Xeon).", "anneals by molecular dynamics, and relaxations with a learned potential, and not DFT (134 atoms): 45 s on one shared H100.", "relaxations with a learned potential, and not DFT (134 atoms): 1 s on one shared H100.", "rev-vdW-DF2 relaxation of a slab in our DFT code, 5 runs (134 atoms): 206 to 1,100 s each on 16 vCPUs (AMD EPYC, Intel Xeon).", "rev-vdW-DF2 single point on a slab in our DFT code, with a search for lower electronic states, 4 runs (134 to 153 atoms): 84 to 1,732 s each on 16 vCPUs (AMD EPYC, Intel Xeon).", "a search for a fragment's poses with the learned potential PET-MAD (139 atoms): 3,002 s on 16 vCPUs (Intel Xeon).", "a search for a step's saddles with the learned potential PET-MAD, 2 runs (139 to 153 atoms): 3,908 to 5,054 s each on 16 vCPUs (Intel Xeon).", "a search for a fragment's poses among spectators with the learned potential PET-MAD (153 atoms): 3,006 s on 16 vCPUs (Intel Xeon).", "rev-vdW-DF2 search for a saddle and its ends in our DFT code, with the learned potential PET-MAD choosing the steps, 2 runs (153 atoms): 6,216 to 8,748 s each on 16 vCPUs (AMD EPYC).", "r²SCAN+rVV10 single point on a slab in our DFT code, with a search for lower electronic states, 2 runs (134 to 153 atoms): 396 to 945 s each on 16 vCPUs (AMD EPYC, Intel Xeon).", "optB88-vdW single point on a slab in our DFT code, with a search for lower electronic states, 2 runs (134 to 153 atoms): 98 to 139 s each on 16 vCPUs (AMD EPYC).", "RPBE single point on a slab in our DFT code, with a search for lower electronic states, 2 runs (134 to 153 atoms): 69 to 323 s each on 16 vCPUs (AMD EPYC, Intel Xeon).", "rev-vdW-DF2 relaxation of a held top in our DFT code, with the learned potential PET-MAD choosing the steps (153 atoms): 263 s on 16 vCPUs (AMD EPYC).", "rev-vdW-DF2 force constants of an adsorbate by finite differences in our DFT code, 4 runs (153 atoms): 2,394 to 4,506 s each on 16 vCPUs (Intel Xeon)."]}